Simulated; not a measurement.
{"formula": "Ag2Ga2Te3Se", "space_group": "C2", "property": "Seebeck coefficient against doping and temperature", "of": {"carriers": "electrons"}, "method": {"name": "Boltzmann equation at a constant relaxation time, on r²SCAN's bands with spin–orbit coupling and without rVV10", "program": "The DFT code and BoltzTraP2 26.3.1", "known_error": "In our tests on 18 doped crystals with gaps under 1 eV in r²SCAN, it missed 76 measured coefficients by 24 μV/K in the median, and nine in ten by under 100."}, "notes": ["BoltzTraP2 interpolated the bands from 242 k-points that symmetry leaves distinct, and misses further points near the edges by about 1 meV.", "Each mass is that of one parabolic band with as many electrons and the same conductivity or Seebeck coefficient. Those are of the electrons alone, and count the undoped crystal's own among them.", "The values without an axis are for grains of all orientations side by side. In so low a symmetry the axes are the conductivity's principal ones, which are found anew at each doping and temperature.", "While one sign of carrier conducts, the coefficient depends on how the relaxation time changes with energy, and not on its length. The second set of values has scattering in proportion to the density of states, which in doped crystals missed measurements by more, nearly always falling short, and sometimes had the wrong sign.", "Doping only moves the Fermi level in the static crystal's bands, which is crude at 10²¹ per cm³. Phonon drag and polarons are left out, and whether the crystal can be so doped or so heated isn't calculated.", "The remaining notes are on the crystal's structure and ground state.", "r²SCAN+rVV10 puts Cu's and Ag's filled d levels too high, so such a compound's gap is typically 0.6 to 1.1 eV too narrow, and can close.", "With spin–orbit coupling a gap in r²SCAN+rVV10 is usually too narrow, so it needn't be nearer the real one than the gap without."], "caution": "Some of these results are doubtful; see the notes after them.", "structure": {"cell": {"a": 13.197, "b": 6.291, "c": 6.198, "beta": 117.02}, "sites": [["Ag", "4c", 0.1179, 0, 0.857], ["Ga", "4c", 0.1218, 0.4778, 0.3822], ["Te", "2a", 0, 0.7118, 0], ["Te", "4c", 0.2499, 0.7345, 0.7341], ["Se", "2b", 0, 0.2663, 0.5]], "relaxed_in": "r²SCAN+rVV10", "starting_structure": "a calculated one from the Open Quantum Materials Database"}, "values": {"net_doping_per_cm3": [1e+18, 1e+19, 1e+20, 1e+21], "seebeck_coefficient_microvolt_per_K": {"300 K": [-188, -62, null, null], "600 K": [-280, -119, -60, null], "900 K": [-329, -173, -98, null]}, "seebeck_coefficient_with_scattering_by_density_of_states_microvolt_per_K": {"300 K": [-136, -23, null, null], "600 K": [-215, -57, 28, null], "900 K": [-263, -93, 20, null]}, "seebeck_coefficient_by_axis_microvolt_per_K": {"best conducting": {"300 K": [-188, -62, null, null], "600 K": [-280, -119, -61, null], "900 K": [-329, -173, -99, null]}, "second": {"300 K": [-188, -62, null, null], "600 K": [-280, -118, -63, null], "900 K": [-326, -170, -104, null]}, "third": {"300 K": [-188, -63, null, null], "600 K": [-281, -120, -55, null], "900 K": [-331, -175, -90, null]}}, "conductivity_over_relaxation_time_1e18_per_ohm_m_s": {"300 K": [0.29, 2.3, null, null], "600 K": [0.25, 2.1, 11, null], "900 K": [0.22, 1.8, 10, null]}, "conductivity_over_relaxation_time_by_axis_1e18_per_ohm_m_s": {"best conducting": {"300 K": [0.32, 2.5, null, null], "600 K": [0.27, 2.3, 12, null], "900 K": [0.25, 2.0, 11, null]}, "second": {"300 K": [0.28, 2.2, null, null], "600 K": [0.24, 2.0, 11, null], "900 K": [0.22, 1.8, 9.8, null]}, "third": {"300 K": [0.26, 2.1, null, null], "600 K": [0.23, 1.9, 10, null], "900 K": [0.21, 1.7, 9.5, null]}}, "undoped_seebeck_coefficient_microvolt_per_K": {"600 K": -384, "900 K": -264}, "undoped_seebeck_coefficient_with_scattering_by_density_of_states_microvolt_per_K": {"600 K": -563, "900 K": -373}, "undoped_seebeck_coefficient_by_axis_microvolt_per_K": {"best conducting": {"600 K": -364, "900 K": -271}, "second": {"600 K": -391, "900 K": -252}, "third": {"600 K": -402, "900 K": -269}}, "undoped_conductivity_over_relaxation_time_1e18_per_ohm_m_s": {"600 K": 0.0039, "900 K": 0.065}, "undoped_conductivity_over_relaxation_time_by_axis_1e18_per_ohm_m_s": {"best conducting": {"600 K": 0.0043, "900 K": 0.07}, "second": {"600 K": 0.0038, "900 K": 0.064}, "third": {"600 K": 0.0035, "900 K": 0.06}}, "undoped_carriers_of_each_sign_per_cm3": {"600 K": 1.3e+16, "900 K": 2.5e+17}, "fermi_level_above_the_conduction_band_bottom_eV": {"300 K": [0.02, 0.16, null, null], "600 K": [-0.03, 0.14, 0.48, null], "900 K": [-0.11, 0.1, 0.43, null]}, "conductivity_mass_in_electron_masses": {"300 K": [0.098, 0.12, null, null], "600 K": [0.11, 0.14, 0.25, null], "900 K": [0.13, 0.15, 0.28, null]}, "seebeck_mass_in_electron_masses": {"300 K": [0.087, 0.098, null, null], "600 K": [0.094, 0.1, 0.22, null], "900 K": [0.11, 0.12, 0.25, null]}, "highest_power_factor_over_relaxation_time_1e10_W_per_m_K2_s": {"300 K": 1.1, "600 K": 4.5, "900 K": 13}, "doping_at_that_power_factor_per_cm3": {"300 K": 2e+18, "600 K": 1e+20, "900 K": 2e+20}, "seebeck_coefficient_at_that_power_factor_microvolt_per_K": {"300 K": -136, "600 K": -61, "900 K": -99}, "with_a_coefficient_of_at_least_100_microvolt_per_K": {"highest_power_factor_over_relaxation_time_1e10_W_per_m_K2_s": {"600 K": 3.0, "900 K": 7.6}, "doping_at_that_power_factor_per_cm3": {"600 K": 8e+18, "900 K": 6e+19}, "seebeck_coefficient_at_that_power_factor_microvolt_per_K": {"600 K": -134, "900 K": -100}}, "gap_of_these_bands_eV": 0.66}, "ground_state": {"method": "r²SCAN+rVV10", "program": "dft", "energy_above_hull_meV_per_atom": 9, "magnetic_order": "none"}, "notes_on_the_results": {"notes": ["The undoped crystal's own electrons and holes change the coefficient by 10 μV/K or more up to 10¹⁸ per cm³ at 900 K, and the second set's often at heavier doping and lower temperature too. Those values hang on the gap, and on giving electrons and holes the same relaxation time. r²SCAN usually makes a gap too narrow. HSE06 gives these bands a gap of 1.11 eV.", "The bands have a gap of 0.66 eV, against a gap of 0.79 eV without spin–orbit coupling.", "Within 0.3 eV of their bottom, the conduction bands have minima at Γ (one valley).", "The undoped values hang on the gap, and the coefficient above all on the assumption that electrons and holes have the same relaxation time. At 600 K they hold only for a perfect crystal, since a real one's defects can outnumber so few carriers. At 300 K the gap is too wide for the sums to give them.", "A null Seebeck coefficient at one doping is where the Fermi level would lie over 0.5 eV beyond the gap, which wasn't calculated.", "The highest power factor is sought among the dopings of 10¹⁷ to 10²¹ per cm³ that give the coefficient the carriers' own sign, and leave the Fermi level within 0.5 eV of the gap. At 600 and 900 K it is still rising at one of those limits. At 600 and 900 K its coefficient is under 100 μV/K in size, so the carriers' own conduction of heat would leave a poor thermoelectric."]}, "run_times": {"this_property": ["r²SCAN single point, 2 runs (8 atoms): 12 s (48 k-points) and 27 s (180 k-points) on 4 vCPUs (AMD EPYC).", "r²SCAN single point with band energies (8 atoms, 120 k-points, bands at 157 k-points): 16 s on 16 vCPUs (AMD EPYC).", "r²SCAN single point with band energies (8 atoms, 120 k-points, bands at 5 k-points): 22 s on 4 vCPUs (AMD EPYC).", "r²SCAN+SOC single point with band energies, 4 runs (8 atoms, 75 k-points): from 23 s (bands at 26 k-points) to 56 s (bands at 105 k-points) on 16 vCPUs (AMD EPYC), summing to 2.8 min.", "BoltzTraP2, band interpolation and Boltzmann transport (8 atoms, 10 bands, 242 irreducible k-points): 17 s on 4 vCPUs (AMD EPYC).", "BoltzTraP2, band interpolation and search for valleys (8 atoms, 10 bands, 242 irreducible k-points): 12 s on 4 vCPUs (AMD EPYC).", "Together these used 54 vCPU-minutes."]}}